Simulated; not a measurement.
{"formula": "SnGeCl4", "space_group": "C2/m", "property": "relaxed structure and formation energy", "method": {"name": "r²SCAN+rVV10", "program": "dft", "known_error": "On layered crystals in our tests, it missed measured formation enthalpies by 0.08 eV per atom and volumes by 1.9% on average. Its competing phases and elements may have used any of our builds. Put on one zero, their energies agreed within 0.13 meV per atom in nine of ten, but about one magnetic run in fifty ended in another state."}, "notes": ["The values with spin–orbit coupling rest on a further run, with no atom moved. All the others leave it out.", "The hull is built from a list of measured and predicted phases of these elements, in the same method. Most of those were relaxed by a learned potential and then loosely by DFT, which in a few left the potential's cell as it was.", "A label such as Cl1 counts that element's sites, in the structure's order.", "The formation energy is relative to grey Sn, diamond Ge and Cl₂ molecules.", "Our list of phases has no other structure of this formula, so none was compared.", "The gap of a halide in r²SCAN+rVV10 is typically 25 to 35% too narrow, by our tests."], "structure": {"cell": {"a": 11.685, "b": 4.038, "c": 7.093, "beta": 102.02}, "sites": [["Sn", "2a", 0, 0, 0], ["Ge", "2d", 0, 0.5, 0.5], ["Cl", "4i", 0.1252, 0, 0.3915], ["Cl", "4i", 0.3683, 0, 0.1419]], "relaxed_in": "r²SCAN+rVV10", "before_relaxation": {"source": "a calculated one from the Alexandria database", "space_group": "C2/m", "cell": {"a": 13.145, "b": 4.097, "c": 7.153, "beta": 100.25}, "sites": [["Sn", "2a", 0, 0, 0], ["Ge", "2d", 0, 0.5, 0.5], ["Cl", "4i", 0.1122, 0, 0.3853], ["Cl", "4i", 0.3832, 0, 0.1473]]}}, "values": {"formation_energy_eV_per_atom": -0.988, "energy_above_hull_meV_per_atom": 102, "cohesive_energy_eV_per_atom": 3.12, "band_gap_eV": 2.55, "gap_is_direct": false, "least_direct_gap_eV": 2.8, "density_g_per_cm3": 3.38, "volume_Å3_per_atom": 27.28, "magnetic_order": "none", "formation_energy_with_spin_orbit_eV_per_atom": -0.982, "band_gap_with_spin_orbit_eV": 2.53, "least_direct_gap_with_spin_orbit_eV": 2.77, "dimensions_of_bonding": 2, "is_polar": false, "nearest_neighbours_Å": {"Ge–Cl": 2.68, "Sn–Cl": 2.85}, "neighbours": {"Sn": "6 Cl (4 at 2.85 and 2 at 2.86 Å) [SnCl₆ octahedron, angles 82 to 98°]", "Ge": "6 Cl (2 at 2.68 and 4 at 2.70 Å) [GeCl₆ octahedron, angles 83 to 97°]", "Cl1": "2 Ge at 2.70 Å and 1 Sn at 2.86 Å", "Cl2": "1 Ge at 2.68 Å and 2 Sn at 2.85 Å"}, "lowest_mixture_of_other_formulas": [{"formula": "SnCl2", "space_group": "Pnma", "share_of_atoms": 0.5, "formation_energy_eV_per_atom": -1.218, "structure_is_from": "the Materials Project"}, {"formula": "GeCl4", "space_group": "P2_1/c", "share_of_atoms": 0.417, "formation_energy_eV_per_atom": -1.155, "structure_is_from": "the Materials Project"}, {"formula": "Ge", "share_of_atoms": 0.083}], "energy_above_that_mixture_meV_per_atom": 102}, "notes_on_the_results": {"notes": ["DFT reaches this structure both by itself and after a learned potential has taken the relaxation's first steps. No distortion of lower symmetry was looked for, except any that an order of spins or orbitals brings, so the crystal may be unstable against one.", "Through its 6 Cl, Sn shares edges with 2 Sn and 4 Ge. Through its 6 Cl, Ge shares edges with 4 Sn and 2 Ge.", "The strongest bonds, judged by their lengths, form layers, and the shortest contact between those is Cl–Cl at 3.62 Å.", "No moments survive from a start with parallel spins.", "The band gap is indirect, from a point near k = (0.22, 0.27, 0.13) to the zone-boundary point k = (1, 0, 0). The least direct gap lies at the zone-boundary point k = (1, 0, 0). Here k is in the reciprocal axes of the conventional cell."]}, "run_times": {"relaxation_and_ground_state": ["The learned potential PET-MAD, first guess at the structure, which DFT may not use (6 atoms): 10 s on 4 vCPUs (AMD EPYC).", "r²SCAN+rVV10 single point, 3 runs (6 atoms): from 6 s (36 k-points) to 10 s (60 k-points, spin-polarised) on 4 vCPUs, summing to 23 s.", "r²SCAN+rVV10 relaxation, 3 runs (6 atoms): from 8 s (36 k-points, 6 steps) to 10 s (36 k-points, 4 steps) on 4 vCPUs, summing to 27 s.", "r²SCAN+rVV10 relaxation (6 atoms, 288 k-points, 2 steps): 8 s on 16 vCPUs (Intel Xeon).", "r²SCAN+rVV10 single point with band energies, 3 runs (6 atoms, 60 k-points): from 9 s (bands at 15 k-points) to 13 s (bands at 49 k-points) on 4 vCPUs (Intel Xeon), summing to 34 s.", "r²SCAN+rVV10+SOC single point with band energies (6 atoms, 36 k-points, bands at 13 k-points): 6 s on 16 vCPUs (Intel Xeon).", "Together these used 10 vCPU-minutes."]}}